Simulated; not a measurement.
{"formula": "Ag3SBr", "space_group": "Cmcm", "property": "elastic stiffness", "method": {"name": "r²SCAN, from the stresses under small strains with the atoms relaxed, at 0 K", "program": "dft", "known_error": "In our tests of r²SCAN on semiconductors and insulators without moments, the bulk modulus was typically 6% from the measured one (167 crystals), and the shear modulus 4%, mostly too high (57)."}, "notes": ["The remaining notes are on the crystal's structure and ground state.", "r²SCAN puts Cu's and Ag's filled d levels too high, so such a compound's gap is typically 0.6 to 1.1 eV too narrow, and can close."], "caution": "Some of these results are doubtful; see the notes after them.", "values": {"bulk_modulus_GPa": null, "shear_modulus_GPa": null, "young_modulus_GPa": null, "poisson_ratio": null, "elastically_stable": null, "elastic_constants_GPa": null, "density_g_per_cm3": 6.42}, "structure": {"cell": {"a": 9.629, "b": 9.574, "c": 9.78}, "sites": [["Ag", "8e", 0.1718, 0, 0], ["Ag", "8f", 0, 0.2945, -0.048], ["Ag", "8g", 0.2201, 0.2828, 0.25], ["S", "8d", 0.25, 0.25, 0], ["Br", "4c", 0, 0.4925, 0.25], ["Br", "4c", 0, 1.0099, 0.25]], "relaxed_in": "r²SCAN", "starting_structure": "a calculated one from the Materials Project"}, "ground_state": {"method": "r²SCAN", "program": "dft", "energy_above_hull_meV_per_atom": 33, "magnetic_order": "none"}, "notes_on_the_results": {"notes": ["A strain of about 1% moves atoms by up to 0.49 Å, too far for the stresses to be taken as linear in it, so there are no reliable elastic constants. The crystal is very soft along that motion, or unstable. Atoms of the site Ag3, counting that element's sites in the structure's order, move furthest, one of them roughly along [110], under the strain ε₃ = −1%, ε₆ = +1.5% (x along a and y in the plane of a and b).", "A linear fit to the stresses all the same gives, in GPa, C₁₁ = 56.5, C₁₂ = 39.0, C₁₃ = 48.8, C₂₂ = 65.2, C₂₃ = 49.9, C₃₃ = 69.6, C₄₄ = 4.4, C₅₅ = 4.4, C₆₆ = 2.4 (atoms relaxed under strains of about 1%, x along a and y in the plane of a and b). Hill's mean of those gives a bulk modulus of 50.6 GPa and a shear modulus of 5.1 GPa. These numbers may be far off, and don't count as results.", "The remaining notes are on the crystal's structure and ground state.", "The crystal's relaxation moved far from the starting structure.", "Another structure of this formula, one from the Materials Project in space group Fmm2, lies 17 meV per atom below the crystal."]}, "run_times": {"this_property": ["r²SCAN relaxation in a fixed cell for the elastic constants, 6 runs (20 atoms, 108 k-points): from 94 s (5 steps) to 2.7 min (9 steps) on 16 vCPUs (Intel Xeon), summing to 12 min."]}}